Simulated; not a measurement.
{"formula": "GaCrO3", "space_group": "C2/c", "property": "relaxed structure and formation energy", "method": {"name": "r²SCAN+U (U = 1 eV on Cr)", "program": "dft", "known_error": "On oxides and halides with a U in our tests, it missed measured formation enthalpies by 0.03 eV per atom and volumes by 1% on average. Its competing phases and elements may have used any of our builds. Put on one zero, their energies agreed within 0.13 meV per atom in nine of ten, but about one magnetic run in fifty ended in another state."}, "notes": ["A learned potential took the relaxation's first steps, and DFT finished it. No distortion of lower symmetry was looked for, except any that an order of spins or orbitals brings, so the crystal may be unstable against one.", "The hull is built from a list of measured and predicted phases of these elements, in the same method. Most of those were relaxed by a learned potential and then loosely by DFT, which in a few left the potential's cell as it was.", "The energies of the metals with a U, and of O₂, F₂ and Cl₂, each have a shift that is fitted to measured formation enthalpies.", "A label such as Cr1 counts that element's sites, in the structure's order.", "The formation energy is relative to α-Ga, Cr's fitted energy and O₂'s fitted energy.", "Our list of phases has no other structure of this formula, so none was compared.", "In our tests on oxides, the gap in r²SCAN with a U missed measured ones by 0.5 eV on average, and was about as often too wide as too narrow.", "r²SCAN+U can choose the wrong magnetic order, or give one to a crystal that really has none."], "structure": {"cell": {"a": 9.476, "b": 8.717, "c": 5.172, "beta": 99.17}, "sites": [["Ga", "8f", 0.1884, 0.0956, 0.3023], ["Cr", "4e", 0, 0.4114, 0.25], ["Cr", "4e", 0, 0.765, 0.25], ["O", "8f", 0.1108, 0.4103, 0.6178], ["O", "8f", 0.1105, 0.2561, 0.1052], ["O", "8f", 0.1315, 0.0841, 0.6268]], "relaxed_in": "r²SCAN+U (U = 1 eV on Cr)", "before_relaxation": {"source": "a calculated one from the Alexandria database", "space_group": "C2/c", "cell": {"a": 9.586, "b": 8.876, "c": 5.266, "beta": 99.4}, "sites": [["Ga", "8f", 0.1884, 0.0947, 0.3029], ["Cr", "4e", 0, 0.4098, 0.25], ["Cr", "4e", 0, 0.7661, 0.25], ["O", "8f", 0.1098, 0.4107, 0.619], ["O", "8f", 0.1109, 0.254, 0.106], ["O", "8f", 0.1328, 0.0836, 0.6261]]}}, "values": {"formation_energy_eV_per_atom": -2.274, "energy_above_hull_meV_per_atom": 1, "band_gap_eV": 3.11, "gap_is_direct": false, "least_direct_gap_eV": 3.2, "density_g_per_cm3": 5.35, "volume_Å3_per_atom": 10.54, "magnetic_order": "antiferromagnetic", "kind_of_order_is_decided_in_this_method": true, "net_moment_μB_per_formula_unit": 0.0, "dimensions_of_bonding": 3, "is_polar": false, "nearest_neighbours_Å": {"Ga–O": 1.82, "Cr–O": 1.93}, "neighbours": {"Ga": "4 O (1 at 1.82, 2 at 1.85 and 1 at 1.88 Å) [GaO₄ tetrahedron, angles 103 to 117°]", "Cr1": "6 O (2 at 1.93, 2 at 2.02 and 2 at 2.05 Å) [CrO₆ octahedron, angles 82 to 97°]", "Cr2": "6 O (2 at 1.97, 2 at 1.99 and 2 at 2.03 Å) [CrO₆ octahedron, angles 81 to 97°]", "O1": "1 Ga at 1.88 Å and 3 Cr (1 at 2.02, 1 at 2.03 and 1 at 2.05 Å)", "O2": "1 Ga at 1.82 Å and 2 Cr at 1.93 and 1.97 Å", "O3": "2 Ga at 1.85 Å and 1 Cr at 1.99 Å"}, "shortest_distances_of_other_pairs_Å": {"Cr–Cr": 3.01, "Ga–Ga": 3.08, "Ga–Cr": 3.27}, "lowest_mixture_of_other_formulas": [{"formula": "Cr2O3", "space_group": "R-3c", "share_of_atoms": 0.5, "formation_energy_eV_per_atom": -2.375, "structure_is_from": "the Materials Project"}, {"formula": "Ga2O3", "space_group": "C2/m", "share_of_atoms": 0.5, "formation_energy_eV_per_atom": -2.176, "structure_is_from": "the Materials Project"}], "energy_above_that_mixture_meV_per_atom": 1}, "notes_on_the_results": {"notes": ["Through its 4 O, Ga shares corners with 2 Ga (Ga–O–Ga 113°) and 7 Cr. Through its 6 O, Cr1 shares edges with 5 Cr, and corners with 6 Ga. Through its 6 O, Cr2 shares edges with 3 Cr, and corners with 8 Ga.", "The relaxed crystal is itself among the listed phases, one from Alexandria.", "Occupations of the d shells' natural orbitals, out of 1 for each spin, with U = 1 eV on Cr: Cr1, majority 0.98 × 3, 0.32, 0.29 and minority 0.24, 0.23, 0.10, 0.08, 0.07; Cr2, majority 0.98 × 3, 0.30, 0.28 and minority 0.24, 0.22, 0.09, 0.08 × 2.", "The band gap is indirect, from the zone-boundary point k = (0.5, 0.5, 0) to a point near k = (0.16, 0, 0.39). The least direct gap lies at a point near k = (0.18, 0, 0.29). Here k is in the reciprocal axes of the conventional cell."]}, "run_times": {"relaxation_and_ground_state": ["The learned potential PET-OMat, first guess at the structure, which DFT may not use (20 atoms): 7 s on 4 vCPUs (Intel Xeon).", "r²SCAN+U single point, 13 runs (20 atoms): from 8 s (48 k-points, spin-polarised) to 93 s (196 k-points, spin-polarised) on 4 vCPUs, summing to 5.6 min.", "r²SCAN+U single point, 16 runs (40 atoms, spin-polarised, light settings): from 9 s (24 k-points) to 16 s (30 k-points) on 16 vCPUs (AMD EPYC), summing to 3.2 min.", "r²SCAN+U relaxation, 3 runs (20 atoms, 48 k-points, spin-polarised): from 48 s to 2.8 min (both of those: 5 steps) on 4 vCPUs, summing to 4.7 min.", "r²SCAN+U single point with band energies, 3 runs (20 atoms, 196 k-points, spin-polarised): from 89 s to 99 s (both of those: bands at 17 k-points) on 4 vCPUs (Intel Xeon), summing to 4.8 min.", "r²SCAN+U single point with band energies (20 atoms, 196 k-points, bands at 34 k-points, spin-polarised): 34 s on 16 vCPUs (AMD EPYC).", "Together these used 2.0 vCPU-hours."]}}